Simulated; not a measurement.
{"formula": "RbTl2TaCl8", "space_group": "P2/m", "property": "effective masses", "method": {"name": "r²SCAN+rVV10 without spin–orbit coupling or phonons, as the bare bands' conductivity masses, averaged over each edge's carriers at 300 K", "program": "The DFT code and BoltzTraP2 26.3.1", "known_error": "In our tests against HSE06 with spin–orbit coupling, r²SCAN's mean masses were 8% off for the electrons of 12 semiconductors and 13% off for the holes of nine, which were mostly too light."}, "notes": ["A carrier's mass is the harmonic mean over directions.", "The distance to the next band is the least at one k-point, among the states within 0.1 eV of the edge.", "Spin–orbit coupling on its heavy atoms can change the masses markedly.", "Coordinates of k are in the reciprocal axes of the conventional cell.", "The remaining notes are on the crystal's structure and ground state.", "The gap of a halide in r²SCAN+rVV10 is typically 25 to 35% too narrow, by our tests."], "caution": "The crystal's structure or ground state is in some doubt; see the notes after the results.", "structure": {"cell": {"a": 5.801, "b": 9.441, "c": 7.208, "beta": 109.33}, "sites": [["Rb", "1a", 0, 0, 0], ["Tl", "2l", 0.5, 0.2304, 0.5], ["Ta", "1b", 0, 0.5, 0], ["Cl", "2m", 0.4048, 0, 0.7296], ["Cl", "2n", 0.4114, 0.5, 0.1935], ["Cl", "4o", 0.0698, 0.321, 0.7934]], "relaxed_in": "r²SCAN+rVV10", "starting_structure": "a calculated one from the Alexandria database"}, "values": {"electron_mass_mₑ": 2.3, "electron_masses_by_direction_mₑ": {"at 6° from [101]": 1.3, "at 7° from [10−1]": 2.3, "along b": 11}, "electron_density_of_states_mass_mₑ": 2.8, "effective_density_of_conduction_states_at_300_K_per_cm3": 1.2e+20, "conduction_bottom_at": "zone-boundary point k = (0.5, 0.5, −0.5)", "distance_to_the_next_conduction_band_eV": 0.08, "hole_mass_mₑ": 1.6, "hole_masses_by_direction_mₑ": {"at 5° from [101]": 0.99, "along b": 1.2, "at 18° from [10−1]": 11}, "hole_density_of_states_mass_mₑ": 3.0, "effective_density_of_valence_states_at_300_K_per_cm3": 1.3e+20, "valence_top_at": "zone-boundary point k = (0, 0.5, 0.5)", "distance_to_the_next_valence_band_eV": 0.39}, "ground_state": {"method": "r²SCAN+rVV10", "program": "dft", "energy_above_hull_meV_per_atom": 80, "magnetic_order": "none"}, "notes_on_the_results": {"notes": ["The remaining notes are on the crystal's structure and ground state.", "The crystal's strongest bonds, judged by their lengths, formed layers before its relaxation, and now form a three-dimensional network."]}, "run_times": {"this_property": ["r²SCAN+rVV10 single point with band energies, 5 runs (12 atoms, 24 k-points): from 6 s (bands at 261 k-points) to 22 s (bands at 280 k-points) on 16 vCPUs, summing to 63 s.", "BoltzTraP2, band interpolation and Boltzmann transport (12 atoms, 5 bands, 561 irreducible k-points): 6 s on 4 vCPUs (Intel Xeon).", "Together these used 17 vCPU-minutes."]}}